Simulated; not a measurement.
{"formula": "NbMo2Te2Se4", "space_group": "P3m1", "property": "relaxed structure and formation energy", "method": {"name": "r²SCAN+rVV10", "program": "dft", "known_error": "On layered crystals in our tests, it missed measured formation enthalpies by 0.08 eV per atom and volumes by 1.9% on average. Its competing phases and elements may have used any of our builds. Put on one zero, their energies agreed within 0.13 meV per atom in nine of ten, but about one magnetic run in fifty ended in another state."}, "notes": ["A learned potential took the relaxation's first steps, and DFT finished it. No distortion of lower symmetry was looked for, except any that an order of spins or orbitals brings, so the crystal may be unstable against one.", "The values with spin–orbit coupling rest on a further run, with no atom moved and the spins started along c. All the others leave it out.", "The hull is built from a list of measured and predicted phases of these elements, in the same method. Most of those were relaxed by a learned potential and then loosely by DFT, which in a few left the potential's cell as it was.", "In our tests the cohesive energies of 22 transition metals missed by 0.4 eV per atom on average, and a compound carries its elements' errors in proportion.", "The states at the Fermi level are averaged over about 0.1 eV.", "A label such as Mo1 counts that element's sites, in the structure's order.", "The formation energy is relative to bcc Nb, bcc Mo, trigonal Te and trigonal Se.", "Our list of phases has no other structure of this formula, so none was compared.", "r²SCAN+rVV10 can give a metal moments that are too large, or that the real one lacks, and can choose the wrong order."], "caution": "Some of these results are doubtful; see the notes after them.", "structure": {"cell": {"a": 3.385, "c": 21.088}, "sites": [["Nb", "1a", 0, 0, 0], ["Mo", "1a", 0, 0, 0.361], ["Mo", "1b", "1/3", "2/3", 0.668], ["Te", "1b", "1/3", "2/3", 0.094], ["Te", "1b", "1/3", "2/3", 0.906], ["Se", "1a", 0, 0, 0.5906], ["Se", "1a", 0, 0, 0.7454], ["Se", "1b", "1/3", "2/3", 0.2836], ["Se", "1b", "1/3", "2/3", 0.4383]], "relaxed_in": "r²SCAN+rVV10", "before_relaxation": {"source": "a calculated one from the Alexandria database", "space_group": "P3m1", "cell": {"a": 3.405, "c": 22.533}, "sites": [["Nb", "1a", 0, 0, 0], ["Mo", "1a", 0, 0, 0.3583], ["Mo", "1b", "1/3", "2/3", 0.6692], ["Te", "1b", "1/3", "2/3", 0.0884], ["Te", "1b", "1/3", "2/3", 0.9116], ["Se", "1a", 0, 0, 0.5962], ["Se", "1a", 0, 0, 0.7423], ["Se", "1b", "1/3", "2/3", 0.2853], ["Se", "1b", "1/3", "2/3", 0.4313]]}}, "values": {"formation_energy_eV_per_atom": -0.611, "energy_above_hull_meV_per_atom": 81, "cohesive_energy_eV_per_atom": 4.45, "band_gap_eV": 0.0, "states_at_fermi_level_per_eV_per_atom": 0.2, "unenhanced_sommerfeld_coefficient_mJ_per_K2_per_mol_of_atoms": 0.47, "density_g_per_cm3": 6.79, "volume_Å3_per_atom": 23.26, "magnetic_order": "ferromagnetic", "kind_of_order_is_decided_in_this_method": false, "net_moment_μB_per_formula_unit": 0.85, "formation_energy_with_spin_orbit_eV_per_atom": -0.608, "band_gap_with_spin_orbit_eV": 0.0, "states_at_fermi_level_with_spin_orbit_per_eV_per_atom": 0.23, "dimensions_of_bonding": 2, "is_polar": true, "nearest_neighbours_Å": {"Mo–Se": 2.55, "Nb–Te": 2.78}, "neighbours": {"Nb": "6 Te at 2.78 Å and 6 Nb at 3.39 Å [NbTe₆ trigonal prism]", "Mo1 and Mo2": "6 Se at 2.55 Å [MoSe₆ trigonal prism]", "Te1 and Te2": "3 Nb at 2.78 Å", "Se1, Se2, Se3 and Se4": "3 Mo at 2.55 Å"}, "shortest_distances_of_other_pairs_Å": {"Mo–Mo": 3.39}, "lowest_mixture_of_other_formulas": [{"formula": "MoSe2", "space_group": "R3m", "share_of_atoms": 0.444, "formation_energy_eV_per_atom": -0.754, "structure_is_from": "the Materials Project"}, {"formula": "Nb5Se8", "space_group": "P6_3/mmc", "share_of_atoms": 0.241, "formation_energy_eV_per_atom": -1.054, "structure_is_by_analogy": true}, {"formula": "MoTe2", "space_group": "P6_3/mmc", "share_of_atoms": 0.222, "formation_energy_eV_per_atom": -0.306, "structure_is_from": "the Materials Project"}, {"formula": "NbTe4", "space_group": "P4/ncc", "share_of_atoms": 0.093, "formation_energy_eV_per_atom": -0.385, "structure_is_from": "the Materials Project"}], "energy_above_that_mixture_meV_per_atom": 81}, "notes_on_the_results": {"notes": ["Through its 6 Te, Nb shares edges with 6 Nb. Through its 6 Se, each Mo shares edges with 6 Mo.", "The strongest bonds, judged by their lengths, form layers, and the shortest contact between those is Se–Se at 3.76 Å.", "The magnetic order is undecided, since the lowest states are too close to rank with confidence.", "It has no gap, as the valence and conduction bands overlap, by at least 0.56 eV.", "With spin–orbit coupling it has no gap, as the valence and conduction bands, of both spins together, overlap by at least 0.39 eV. Without it there is none, as they overlap by at least 0.56 eV. The two overlaps come from different k-points, so a change in them needn't all be the coupling's."]}, "run_times": {"relaxation_and_ground_state": ["The learned potential PET-MAD, first guess at the structure, which DFT may not use (9 atoms): 13 s on 4 vCPUs (Intel Xeon).", "r²SCAN+rVV10 single point, 4 runs (9 atoms): from 9 s (49 k-points, spin-polarised) to 18 s (216 k-points, spin-polarised, light settings) on 4 vCPUs (AMD EPYC), summing to 51 s.", "r²SCAN+rVV10 single point, 8 runs (spin-polarised, light settings): from 6 s (9 atoms, 288 k-points) to 68 s (36 atoms, 72 k-points) on 16 vCPUs, summing to 4.4 min.", "r²SCAN+rVV10 relaxation, 4 runs (spin-polarised): from 16 s (9 atoms, 225 k-points, 2 steps) to 39 s (9 atoms, 450 k-points, 2 steps) on 16 vCPUs, summing to 99 s.", "r²SCAN+rVV10 single point with band energies, 5 runs (9 atoms, 450 k-points, spin-polarised): from 20 s (bands at 6 k-points) to 61 s (bands at 349 k-points) on 16 vCPUs (Intel Xeon), summing to 2.8 min.", "r²SCAN+rVV10 single point with density of states (9 atoms, 144 k-points, 1,152-point k-mesh for the density of states, spin-polarised): 22 s on 16 vCPUs (Intel Xeon).", "r²SCAN+rVV10+SOC single point with density of states (9 atoms, 144 k-points, 1,152-point k-mesh for the density of states): 68 s on 16 vCPUs (Intel Xeon).", "r²SCAN+rVV10+SOC single point with band energies (9 atoms, 144 k-points, bands at 18 k-points): 38 s on 16 vCPUs (Intel Xeon).", "Together these used 3.0 vCPU-hours."]}}